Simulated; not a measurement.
{"formula": "YbPd3", "space_group": "Pm-3m", "property": "Bader charges", "method": {"name": "r²SCAN, with Bader's analysis of the density", "program": "our DFT code", "known_error": "In our tests on over 100 crystals, our DFT code's and VASP's mean charges of an element differed by 0.01 e in the median, and by about 0.3 e at most, in perchlorates, where our DFT code's match a calculation with all the electrons."}, "notes": ["A Bader charge is not an oxidation state: in a salt it's usually smaller, and in an alloy it also counts how the atoms share the space.", "Our own script averages the atoms' charges, and gives any maximum of the density on a bond between two like atoms of a non-metal or metalloid to those atoms.", "Electrons between the atoms, as in an electride, count as an atom's unless the density has a maximum there.", "The values leave out spin–orbit coupling.", "The remaining notes are on the crystal's structure and ground state.", "r²SCAN binds trivalent Yb too weakly, by about 0.6 eV for each Yb atom beyond its usual error, and divalent YbCl₂ by 0.4, in our tests against measurement. It also puts Yb's filled 4f levels too high, which narrows the gap of a compound of divalent Yb or closes it.", "r²SCAN can give a metal moments that are too large, or that the real one lacks, and can choose the wrong order."], "caution": "The crystal's structure or ground state is in some doubt; see the notes after the results.", "values": {"mean_charges_e": {"Yb": 1.53, "Pd": -0.51}, "mean_basin_volumes_Å3": {"Yb": 13.3, "Pd": 18.1}}, "structure": {"cell": {"a": 4.076}, "sites": [["Yb", "1a", 0, 0, 0], ["Pd", "3c", 0, 0.5, 0.5]], "relaxed_in": "r²SCAN", "starting_structure": "a measured one from the Crystallography Open Database"}, "ground_state": {"method": "r²SCAN", "program": "our DFT code", "energy_above_hull_meV_per_atom": 0, "magnetic_order": "antiferromagnetic", "kind_of_order_is_decided_in_this_method": false}, "notes_on_the_results": {"notes": ["The remaining notes are on the crystal's structure and ground state.", "The magnetic order is undecided, since the lowest states are too close to rank with confidence."]}, "run_times": {"this_property": ["Our DFT code, r²SCAN single point with Bader charges (8 atoms, 12×12×12 k-mesh, spin-polarised): 40 s on 16 vCPUs (AMD EPYC)."]}}